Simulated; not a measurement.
{"formula": "Zr2N2Se", "space_group": "P6_3/mmc", "property": "point defect", "of": {"defect": "N on Se's site"}, "method": {"name": "r²SCAN supercell at one k-point, searched from several starting structures in PBEsol, corrected for its size, and set against HSE06's band edges", "program": "VASP 6.6.1, with our DFT code for the band edges and the permittivity, and pydefect 0.10.1 for the correction"}, "notes": ["Charges from +1 to −1 were calculated, in a supercell of 70 atoms whose images lie 9.7 Å apart. There, at one mean-value k-point, away from Γ, VASP relaxed nine defect structures with PBEsol, and then, with r²SCAN, the best at each charge that the defect held. A relaxation stops, often at its first step in the second functional, once it is predicted to gain under 4 meV more in the first or 8 meV in the second, and that gain is counted. One that runs out of steps may have up to 50 meV left. The size correction (after Kumagai and Oba) uses a static permittivity of 21 to 28 by axis.", "N₂ is taken as no richer than at 1000 K and 1 bar, and all else is at 0 K.", "Only the nearest neighbours are listed, so longer bonds may be left out."], "caution": "Some of these results are doubtful; see the notes after them.", "values": {"host_band_gap_eV": 1.16, "stable_charges": [0, -1], "transition_levels": [{"charges": "0/-1", "above_valence_band_eV": 0.01, "below_conduction_band_eV": 1.14, "kind": "shallow acceptor"}], "formation_energy_with_fermi_level_at_valence_band_top_eV": {"0": 2.93, "-1": 2.94}, "formation_energy_with_fermi_level_in_mid_gap_eV": 2.37, "growth_for_these_energies": {"favours_the_defect": "most", "chemical_potentials_from_elements_at_0_K_eV": {"N": -1.03, "Se": -1.65}, "in_equilibrium_with": ["N₂ gas at 1000 K and 1 bar", "solid ZrN from our own calculations"]}, "opposite_growth": {"chemical_potentials_from_elements_at_0_K_eV": {"N": -2.27, "Se": -1.51}, "in_equilibrium_with": ["solid Zr₂Se₃ (structure by analogy)"], "adds_to_formation_energy_eV": 1.38}}, "structure": {"cell": {"a": 3.653, "c": 13.259}, "sites": [["Zr", "4f", "1/3", "2/3", 0.0982], ["N", "4f", "1/3", "2/3", 0.5658], ["Se", "2b", 0, 0, 0.25]], "relaxed_in": "r²SCAN", "starting_structure": "a calculated one from the Materials Project"}, "ground_state": {"method": "r²SCAN", "program": "our DFT code", "energy_above_hull_meV_per_atom": 0, "magnetic_order": "none"}, "notes_on_the_results": {"notes": ["Aligned by the mean electrostatic potential, HSE06's valence-band top lies 0.34 eV below r²SCAN's, and its conduction-band bottom 0.15 eV above r²SCAN's, whose gap is 0.67 eV with the supercell's settings. Unless it is said below, a deep level stays put while those edges move, so its depth changes by that edge's shift.", "The level (0/−1) is shallow: no deeper state of its hole was found by a search that began in PBEsol, and a hydrogen-like model with a calculated band mass of 0.47 free-electron masses binds it by roughly 0.012 eV.", "At a charge of −1, it has 3 Zr at 2.14 Å and 3 N at 2.73 Å, where Se had 6 Zr at 2.92 Å and 6 N at 3.23 Å (of which 3 Zr are now 3.67 Å away and 3 N are now 3.89 Å away), and lies 0.9 Å off the site.", "With the Fermi level at the valence-band top, the formation energy is 4.16 eV at a charge of +1. By these runs that charge is never stable, and in a larger cell the defect may not keep it.", "The remaining notes are on the crystal's structure and ground state.", "Learned potentials relaxed some other structures of this formula and put them higher, and DFT didn't calculate them, so one may still be lower.", "At its size, the gap in r²SCAN is typically 20 to 40% too narrow, by our tests, and can be under half the real one."], "on_the_method": {"known_error": "This sort of defect wasn't checked systematically, but donors' levels deeper than 0.1 eV were 0.4 eV from measured ones on average, and anion vacancies' 0.6 eV; formation energies were 0.5 eV off for Schottky and Frenkel pairs, nearly all in halides, and a like calculation of neutral oxygen vacancies was 0.8 eV off."}}, "run_times": {"this_property": ["Our DFT code, r²SCAN single point (10 atoms, 98 k-points): 6 s on 4 vCPUs (Intel Xeon Platinum 8488C).", "Our DFT code, HSE06 single point with band energies (10 atoms, 128 k-points, bands at 1 k-point): 42 s on 16 vCPUs (Intel Xeon).", "Our DFT code, r²SCAN single point with band energies (10 atoms, 192 k-points, bands at 4 k-points): 6 s on 4 vCPUs (Intel Xeon).", "Our DFT code, r²SCAN DFPT Γ-point phonons, permittivity and Born charges with their ground state (10 atoms, 128 k-points, further k-points of its own for the field's response): 19 s on 16 vCPUs (AMD EPYC).", "pydefect, finite-size charge corrections, 11 runs: 2 to 3 s each on 4 vCPUs (AMD EPYC), summing to 27 s.", "Its runs, timed or not, include those on the perfect crystal, and any on an element, but not those behind its hull of competing phases."]}}